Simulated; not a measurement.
{"formula": "Sc2CrGaC", "space_group": "P4/mmm", "property": "Bader charges", "method": {"name": "r²SCAN, with Bader's analysis of the density", "program": "our DFT code", "known_error": "In our tests on over 100 crystals, our DFT code's and VASP's mean charges of an element differed by 0.01 e in the median, and by about 0.3 e at most, in perchlorates, where our DFT code's match a calculation with all the electrons."}, "notes": ["A Bader charge is not an oxidation state: in a salt it's usually smaller, and in an alloy it also counts how the atoms share the space.", "Our own script averages the atoms' charges, and gives any maximum of the density on a bond between two like atoms of a non-metal or metalloid to those atoms.", "Electrons between the atoms, as in an electride, count as an atom's unless the density has a maximum there.", "The remaining notes are on the crystal's structure and ground state.", "r²SCAN puts the magnetic metals Cr, Fe and Co too low in energy beside many of their compounds, so one that has been made can seem unstable, most of all where that element is among its competing phases.", "r²SCAN can give a metal moments that are too large, or that the real one lacks, and can choose the wrong order."], "values": {"mean_charges_e": {"Sc": 1.58, "Cr": 0.57, "Ga": -1.58, "C": -2.14}, "mean_basin_volumes_Å3": {"Sc": 11.0, "Cr": 14.8, "Ga": 28.6, "C": 14.6}}, "structure": {"cell": {"a": 4.458, "c": 4.021}, "sites": [["Sc", "2e", 0, 0.5, 0.5], ["Cr", "1a", 0, 0, 0], ["Ga", "1c", 0.5, 0.5, 0], ["C", "1b", 0, 0, 0.5]], "relaxed_in": "r²SCAN", "starting_structure": "a calculated one from the Alexandria database"}, "ground_state": {"method": "r²SCAN", "program": "our DFT code", "energy_above_hull_meV_per_atom": 45, "magnetic_order": "antiferromagnetic"}, "run_times": {"this_property": ["Our DFT code, r²SCAN single point with Bader charges (10 atoms, 512 k-points, spin-polarised): 36 s on 4 vCPUs (AMD EPYC)."]}}